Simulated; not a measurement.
{"formula": "ZnInGa6", "space_group": "P4/mmm", "property": "Bader charges", "method": {"name": "r²SCAN, with Bader's analysis of the density", "program": "our DFT code", "known_error": "In our tests on over 100 crystals, our DFT code's and VASP's mean charges of an element differed by 0.01 e in the median, and by about 0.3 e at most, in perchlorates, where our DFT code's match a calculation with all the electrons."}, "notes": ["A Bader charge is not an oxidation state: in a salt it's usually smaller, and in an alloy it also counts how the atoms share the space.", "Our own script averages the atoms' charges, and gives any maximum of the density on a bond between two like atoms of a non-metal or metalloid to those atoms.", "Electrons between the atoms, as in an electride, count as an atom's unless the density has a maximum there."], "values": {"mean_charges_e": {"Zn": 0.08, "In": 0.21, "Ga": -0.05}, "mean_basin_volumes_Å3": {"Zn": 15.6, "In": 21.2, "Ga": 18.5}}, "structure": {"cell": {"a": 4.238, "c": 8.249}, "sites": [["Zn", "1a", 0, 0, 0], ["In", "1b", 0, 0, 0.5], ["Ga", "1c", 0.5, 0.5, 0], ["Ga", "1d", 0.5, 0.5, 0.5], ["Ga", "4i", 0, 0.5, 0.2302]], "relaxed_in": "r²SCAN", "starting_structure": "a calculated one from the Alexandria database"}, "ground_state": {"method": "r²SCAN", "program": "our DFT code", "energy_above_hull_meV_per_atom": 137, "magnetic_order": "none"}, "run_times": {"this_property": ["Our DFT code, r²SCAN single point with Bader charges (8 atoms, 576 k-points): 17 s on 4 vCPUs (AMD EPYC)."]}}